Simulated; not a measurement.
{"formula": "TlHgCoCl5", "space_group": "C2/c", "property": "magnetic ground state among collinear orders", "method": {"name": "r²SCAN+U+rVV10 (U = 2.3 eV on Co)", "program": "dft", "known_error": "On oxides and halides with a U in our tests, it told rightly whether a magnet has a net moment or is an antiferromagnet in 158 of 184, missed measured ordered moments by 0.3 μB on average, and gave an order to 10 of 11 that really have none. Its competing phases and elements may have used any of our builds. Put on one zero, their energies agreed within 0.13 meV per atom in nine of ten, but about one magnetic run in fifty ended in another state."}, "notes": ["The moments are spins alone, and a site's is that within a sphere whose radius is about 0.4 of its atom's shortest bond.", "A label such as Cl2 counts that element's sites, in the structure's order.", "The values with spin–orbit coupling rest on a further run, with no atom moved and the spins started along c. All the others leave it out.", "In our tests on five chlorides and bromides, the gap in r²SCAN with a U was up to 1.5 eV too narrow."], "caution": "Some of these results are doubtful; see the notes after them.", "structure": {"cell": {"a": 8.725, "b": 11.951, "c": 8.942, "beta": 111.71}, "sites": [["Tl", "4e", 0, 0.3579, 0.25], ["Hg", "4a", 0, 0, 0], ["Co", "4e", 0, 0.6837, 0.25], ["Cl", "4e", 0, 0.0902, 0.25], ["Cl", "8f", 0.1246, 0.2095, 0.6185], ["Cl", "8f", 0.1774, 0.4237, 0.9517]], "relaxed_in": "r²SCAN+U+rVV10 (U = 2.3 eV on Co)", "starting_structure": "a calculated one from the Alexandria database"}, "values": {"magnetic_order": "antiferromagnetic", "kind_of_order_is_decided_in_this_method": false, "net_moment_μB_per_formula_unit": 0.0, "site_moments_μB": {"Co": [2.58, -2.58], "Cl2": [0.04, -0.04], "Cl3": [0.04, -0.04]}, "with_spin_orbit": {"sizes_of_spin_moments_μB": {"Co": 2.58}}, "without_it_on_the_same_k_points": {"sizes_of_spin_moments_μB": {"Co": 2.58}}, "list_of_orders": [{"order": "the ground state's order (spins opposed in all of the Co–Co pairs at 5.21 Å and none at 6.27 Å)", "energy_meV_per_magnetic_atom": -0.4}, {"order": "spins opposed in none of the Co–Co pairs at 5.21 Å and half at 6.27 Å", "energy_meV_per_magnetic_atom": -0.4}, {"order": "spins opposed in half of the Co–Co pairs at 5.21 Å and half at 6.27 Å", "energy_meV_per_magnetic_atom": -0.3}, {"order": "spins opposed in none of the Co–Co pairs at 5.21 Å and all at 6.27 Å", "energy_meV_per_magnetic_atom": -0.3}, {"order": "parallel spins", "energy_meV_per_magnetic_atom": 0}]}, "ground_state": {"method": "r²SCAN+U+rVV10", "program": "dft", "energy_above_hull_meV_per_atom": 51}, "notes_on_the_results": {"notes": ["By their coarse meshes of k-points, the list's energies can be several meV off.", "The lowest orders that were compared lie within 1 meV per magnetic atom of each other, so in this method the crystal would order only below about 10 K, if at all, unless other pairs of spins couple more strongly.", "The magnetic order is undecided, since the lowest states are too close to rank with confidence. One of them has a net moment of 3.0 μB per formula unit, and the values are for another. Spins are opposed in all of the Co–Co pairs at 5.21 Å and in none at 6.27 Å. The spins form alternating (100) layers, 4.1 Å apart.", "This is the lowest state found from 11 collinear starts. The list's distances and energies, per Co, are from rougher runs with fewer k-points, on the structure relaxed from parallel spins. With the full k-points, and relaxed only where that promised a gain, this state lies 0.4 meV per Co below parallel spins. Relaxing this order promised next to no gain, so its structure is the one to which the parallel start relaxed. The gap depends on the order: in r²SCAN+U+rVV10 and on the same k-points, another state, with a net moment of 3.0 μB per formula unit, has a gap that is 0.10 eV narrower. The list leaves out further states, from −0.3 up.", "The electrons with a U may settle in several states, and this is the lowest that a search found in this cell."]}}